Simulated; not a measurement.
{"formula": "Cs2NpO2Cl4", "space_group": "C2/m", "property": "relaxed structure and formation energy", "method": {"name": "r²SCAN+U (U = 1 eV on Np)", "program": "dft", "known_error": "On 18 oxides and halides of Np and Pu in our tests, each left out of the fit of its elements' energies, it missed measured formation enthalpies by 0.04 eV per atom on average, but, partly against estimated enthalpies, it put some halides 0.05 to 0.27 too low."}, "notes": ["A learned potential took the relaxation's first steps, and DFT finished it. No distortion of lower symmetry was looked for, except any that an order of spins or orbitals brings, so the crystal may be unstable against one.", "The values with spin–orbit coupling rest on a further run, with no atom moved and the spins started along c. All the others leave it out.", "The hull is built from a list of measured and predicted phases of these elements, in the same method. Most of those were relaxed by a learned potential and then loosely by DFT, which in a few left the potential's cell as it was.", "The energies of the metals with a U, and of O₂, F₂ and Cl₂, each have a shift that is fitted to measured formation enthalpies.", "In our tests on halides, partly against estimated enthalpies, the method favoured trivalent Np too much, by up to 0.25 eV per atom, which bears on the energy above the hull.", "The formation energy is relative to bcc Cs, Np's fitted energy, O₂'s fitted energy and Cl₂'s fitted energy.", "The moments on neptunium are the spins alone, without the orbital moment, which opposes the spin and is usually as large or larger. The real moments on neptunium, and their order, may be quite different, or they may vanish.", "Neptunium has no stable isotope, so this crystal is radioactive.", "The formation energy isn't corrected for spin–orbit coupling.", "In our tests on NpO₂ and PuO₂, the gap in r²SCAN+U was 0.9 to 1.4 eV too narrow (against the measured gaps in McCleskey et al., J. Appl. Phys. 113, 013515, 2013).", "With spin–orbit coupling a gap in r²SCAN+U is usually too narrow, so it needn't be nearer the real one than the gap without.", "r²SCAN+U can choose the wrong magnetic order, or give one to a crystal that really has none."], "caution": "Some of these results are doubtful; see the notes after them.", "values": {"formation_energy_eV_per_atom": -2.374, "energy_above_hull_meV_per_atom": 0, "band_gap_eV": 2.13, "gap_is_direct": true, "least_direct_gap_eV": 2.13, "density_g_per_cm3": 4.22, "volume_Å3_per_atom": 29.58, "magnetic_order": "ferromagnetic", "kind_of_order_is_decided_in_this_method": false, "net_moment_μB_per_formula_unit": 1.0, "band_gap_with_spin_orbit_eV": 1.73, "dimensions_of_bonding": 3, "is_polar": false, "nearest_neighbours_Å": {"Np–O": 1.76, "Np–Cl": 2.67, "Cs–O": 3.37}, "neighbours": {"Cs": "3 O (1 at 3.37 and 2 at 3.91 Å) and 8 Cl at 3.57 to 3.67 Å [1 more O at 4.51 Å]", "Np": "2 O at 1.76 Å (180° apart) and 4 Cl at 2.67 Å [NpO₂Cl₄ octahedron, uneven bonds]", "O": "1 Np at 1.76 Å and 3 Cs (1 at 3.37 and 2 at 3.91 Å)", "Cl": "1 Np at 2.67 Å and 4 Cs at 3.57 to 3.67 Å"}, "lowest_mixture_of_other_formulas": [{"formula": "Cs7Np3O6Cl12", "space_group": "I-42d", "share_of_atoms": 0.757, "formation_energy_eV_per_atom": -2.431, "structure_is_from": "the Materials Project"}, {"formula": "CsCl4", "space_group": "P2_1/c", "share_of_atoms": 0.105, "formation_energy_eV_per_atom": -1.001, "structure_is_by_analogy": true}, {"formula": "Np2O5", "space_group": "C2/c", "share_of_atoms": 0.084, "formation_energy_eV_per_atom": -3.232, "structure_is_from": "the Materials Project"}, {"formula": "Cs2NpCl6", "space_group": "P-3m1", "share_of_atoms": 0.054, "formation_energy_eV_per_atom": -2.292, "structure_is_by_analogy": true}], "energy_above_that_mixture_meV_per_atom": -34}, "measured": ["Measured: formation enthalpy -2056.1 kJ/mol (298.15 K)."], "structure": {"cell": {"a": 11.988, "b": 7.691, "c": 5.871, "beta": 100.35}, "sites": [["Cs", "4i", 0.3344, 0, 0.6792], ["Np", "2a", 0, 0, 0], ["O", "4i", 0.1159, 0, 0.2304], ["Cl", "8j", 0.1, 0.2508, 0.7957]], "relaxed_in": "r²SCAN+U (U = 1 eV on Np)", "before_relaxation": {"source": "a calculated one from the Alexandria database", "space_group": "C2/m", "cell": {"a": 12.215, "b": 7.789, "c": 5.969, "beta": 99.97}, "sites": [["Cs", "4i", 0.3327, 0, 0.6796], ["Np", "2a", 0, 0, 0], ["O", "4i", 0.1161, 0, 0.2301], ["Cl", "8j", 0.098, 0.2482, 0.7994]]}}, "notes_on_the_results": {"notes": ["Another state ties with parallel spins, which are shown by convention.", "The lowest orders that were compared lie within 1 meV per magnetic atom of each other, so in this method the crystal would order only below about 10 K, if at all, unless other pairs of spins couple more strongly.", "Another structure of this formula, one built by analogy in space group C2/m too, lies 5 meV per atom above the crystal, which counts as a tie, and its volume is about 5% larger.", "The relaxed crystal is itself among the listed phases, one built by analogy with a form of Cs₂UO₂Cl₄.", "The magnetic order is undecided, since the lowest states are too close to rank with confidence.", "The gap depends on the order: in r²SCAN+U and on the same k-points, another state, with opposed spins and no net moment, has a gap that is 0.06 eV wider.", "Occupations of the f shells' natural orbitals, out of 1 for each spin, with U = 1 eV on Np: Np, majority 1.00, 0.64, 0.30 × 2, 0.12, 0.11, 0.05 and minority 0.60, 0.26 × 2, 0.09, 0.08, 0.05, 0.00. These 5f orbitals are found without spin–orbit coupling, which would mix them, so the real states are combinations of them.", "The electrons with a U may settle in several states, and this is the lowest that a search found in this cell.", "The band gap is direct, at a point near k = (0, 0.49, 0). Both edges of the gap belong to the majority spin. The valence bands are as high at Γ, to within 0.01 eV. The conduction bands are as low at the zone-boundary point k = (0.5, 0.5, 0), to within 0.01 eV. Here k is in the reciprocal axes of the conventional cell."]}, "run_times": {"relaxation_and_ground_state": ["The learned potential PET-OMat, first guess at the structure, which DFT may not use (9 atoms): 10 s on 4 vCPUs (AMD EPYC).", "r²SCAN+U single point, 12 runs: from 11 s (9 atoms, 24 k-points, light settings) to 51 s (9 atoms, 36 k-points, spin-polarised) on 4 vCPUs (Intel Xeon), summing to 6.0 min.", "r²SCAN+U single point, 5 runs (spin-polarised): from 14 s (9 atoms, 36 k-points) to 31 s (9 atoms, 180 k-points) on 16 vCPUs, summing to 1.8 min.", "r²SCAN+U search for the lowest filling of the orbitals, 2 runs (9 atoms, 8 k-points, spin-polarised, light settings): 14 to 18 s each on 4 vCPUs (Intel Xeon).", "r²SCAN+U relaxation (9 atoms, 36 k-points, spin-polarised, 6 steps): 34 s on 16 vCPUs (AMD EPYC).", "r²SCAN+U single point with band energies, 2 runs (9 atoms, 180 k-points, spin-polarised): 18 s (bands at 50 k-points) and 44 s (bands at 85 k-points) on 16 vCPUs.", "r²SCAN+U single point with band energies (9 atoms, 24 k-points, bands at 12 k-points, spin-polarised): 35 s on 4 vCPUs (Intel Xeon).", "r²SCAN+U+SOC single point with band energies, 2 runs (9 atoms, 24 k-points): 52 s (bands at 12 k-points) and 4.2 min (with a search for the band edges over many further k-points) on 16 vCPUs (Intel Xeon).", "Together these used 2.7 vCPU-hours."]}}